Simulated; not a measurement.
{"step": "Mo(N(CH3)2)2* → Mo(N(CH3)2)* + N(CH3)2*", "face": "tetragonal MoSi₂(112)", "about": "Part of a network of reactions for the thermal atomic layer deposition of MoSi2 on itself. The slab was cut from the crystal at rev-vdW-DF2's lattice (a = 3.215, c = 7.867 Å), and is 8.3 Å thick, with its lowest 57% of atoms held and Si outermost. In rev-vdW-DF2 it had the lowest surface energy of 19 endings of 9 low-index faces that aren't polar, each in its smallest cell, at chemical potentials midway between those of the film's equilibria with its two neighbouring solids. In rev-vdW-DF2's tests of this slab with Cl, CO and an adatom, a finer k-mesh than the energies' moved an energy of adsorption by up to 0.02 eV (1.8%), a wider cell (where the site was the same) by 0.03 eV (2.3%), and more held layers by 0.09 eV (7.4%), where the percentages are of those energies' mean size. Its outer atoms shift off their symmetric places, in patterns that lie within 0.02 eV a cell of one another. The film is taken to be this form of the crystal, though it may grow in another, or be amorphous.", "method": "Plane-wave PAW DFT in our DFT code. rev-vdW-DF2 made the structures and vibrations, from starts that learned potentials proposed, and r²SCAN+rVV10, optB88-vdW and RPBE are single points on those structures. optB88-vdW is close kin to rev-vdW-DF2, so their agreement shows little, and RPBE has no dispersion, so it binds large fragments too weakly. A star marks what is adsorbed. Each fragment is alone in its cell on a clean face, where a film that grows is crowded and rough. Energies are electronic, with no zero-point energy unless they say so. The slab is Mo24Si60, with its lowest 48 atoms held, in a cell of 1.24 nm² by 25 Å, with a dipole correction. Its k-mesh is 2×2 shifted for structures and 3×3 for energies, which are extrapolated from a Gaussian smearing of 0.2 eV. Each energy had a search for lower electronic states. rev-vdW-DF2's also tested for a magnet, and the other methods have spin only where it found one. Wavenumbers are with the slab held still, so by the reduced mass the stretch of a bond to one of its atoms is too low, by up to about half where that atom is much the lighter. Reactants and products are each at their lowest found, and apart, from runs that aren't among those timed here. Atoms count as bonded within 1.22 times the sum of their covalent radii plus 0.1 Å, and hollows of different stacking aren't told apart.", "search": "The learned potential PET-MAD began 18 scans and 40 guesses with the bonds half made, and refined the lowest, which it also tried at 24 other places. Another learned potential climbed from 32 copies of the lowest tops. DFT tried 1 of the lowest paths, and a lower one may exist. Moves between sites and conformers are taken to be faster than the step. One calculator jumped between all these structures, which is the likely cause of any warning on its trajectory's energy.", "known_errors": ["Against 15 barriers of small molecules on Ru, Rh, Ir and NiAl, derived from measurements (three are those of functionals that match molecular beams, one of them RPBE), the mean absolute error was 0.41 eV (46% of the mean size) in rev-vdW-DF2, 0.50 (55%) in r²SCAN+rVV10, 0.35 (39%) in optB88-vdW and 0.16 (18%) in RPBE. On average rev-vdW-DF2 put the 7 from the gas 0.56 eV (77%) too low, the 5 splittings on the surface 0.29 eV (31%) too low and the 3 recombinations 0.28 eV (22%) too high. In rev-vdW-DF2, 29 differences between them of over 0.2 eV (0.87 on average) were 58% off, and 86% had the right sign. So rev-vdW-DF2 missed our pass mark (0.2 eV and 25%, with differences under 50% off and 85% right in sign). RPBE met it. Trends between faces are barely tested. No measured case had a halogen, a precursor or a large ligand, or was on Mo or a silicide.", "In all 26 whole reactions that were checked against tabulated enthalpies (of metal halides, carbonyls and RuO₄), all four methods put the way from the gaseous precursor to the film too far uphill, by a mean 1.6 to 1.9 eV a molecule (47% to 57% of the mean size). Their spread doesn't show this error, and how it's shared among the steps is unknown.", "A random 162 steps were searched again on PET-MAD alone, about three times as hard and from another seed. In rev-vdW-DF2 its top was over 0.1 eV lower (about 14% of a typical barrier) in 24, and that much higher in 11. Only 10 of the lower ones were converged saddles that lead to the products, and those were at most 0.5 eV lower.", "As a test of the program alone, VASP made r²SCAN+rVV10 single points on the same structures for 1099 steps of smaller fragments without spin. Its barriers differed from our DFT code's by a mean 0.004 eV (0.6% of their mean size), and by at most 0.03."], "outcome": "In DFT a rough band between a minimum of the reactants and one of the products showed no saddle above both, so the top is the highest minimum on it.", "top_above_the_reactants_eV": {"rev-vdW-DF2": 0.89, "r²SCAN+rVV10": 0.98, "optB88-vdW": 0.9, "RPBE": 0.99, "range": "0.10 eV, 11% of their mean size (0.09 eV without RPBE)"}, "reaction_energy_eV": {"rev-vdW-DF2": 0.28, "r²SCAN+rVV10": 0.3, "optB88-vdW": 0.26, "RPBE": 0.02, "range": "0.28 eV, 130% of their mean size (0.04 eV without RPBE)", "signs": "too near zero to tell"}, "rates": {"about": "By transition-state theory, at kT/h over the highest in free energy of the top and the two sides, with no tunnelling, diffusion or count of equivalent paths. Where two fragments meet, a constant is per site, and is to be multiplied by both coverages. The adsorbate's atoms vibrate harmonically on a rigid slab, with imaginary modes and those under 50 cm⁻¹ raised to that, which understates the entropy of what is loosely bound.", "°C": [200, 300, 400], "forward": {"rev-vdW-DF2_zero_point_change_to_the_top_eV": -0.02, "rev-vdW-DF2_prefactor_over_the_top_at_300_°C_per_s": "1.8e+13", "log10_rate_constant_per_s": {"rev-vdW-DF2": [3.8, 5.6, 6.8], "r²SCAN+rVV10": [2.9, 4.8, 6.2], "optB88-vdW": [3.7, 5.5, 6.7], "RPBE": [2.8, 4.7, 6.1], "range": [1.0, 0.9, 0.7], "range_without_RPBE": [0.9, 0.8, 0.6]}}, "backward": {"rev-vdW-DF2_zero_point_change_to_the_top_eV": 0.0, "rev-vdW-DF2_prefactor_over_the_top_at_300_°C_per_s": "1.2e+12", "log10_rate_constant_per_s": {"rev-vdW-DF2": [5.4, 6.6, 7.5], "r²SCAN+rVV10": [4.7, 6.0, 7.0], "optB88-vdW": [5.1, 6.4, 7.3], "RPBE": [1.7, 3.5, 4.9], "range": [3.7, 3.1, 2.6], "range_without_RPBE": [0.7, 0.6, 0.5]}}}, "in_rev-vdW-DF2": {"apart": {"Mo(N(CH3)2)2*": "Mo to 2 Mo and 5 Si; N to 1 Si (×2)", "Mo(N(CH3)2)*": "Mo to 2 Mo and 5 Si; N to 1 Si", "N(CH3)2*": "N to 1 Si"}, "along_the_path": {"before": {"eV_against_the_top_on_the_structures_mesh": -0.93, "parting_Mo1–N6_Å": 2.35, "bonded": "Mo to 2 Mo and 5 Si; N to 1 Si (×2)"}, "top": {"eV_against_the_top_on_the_structures_mesh": 0.0, "parting_Mo1–N6_Å": 3.99, "bonded": "Mo to 2 Mo and 5 Si; N to 2 Si; N to 1 Si"}, "after": {"eV_against_the_top_on_the_structures_mesh": 0.0, "parting_Mo1–N6_Å": 3.99, "bonded": "Mo to 2 Mo and 5 Si; N to 2 Si; N to 1 Si"}}, "at_the_top": {"bonds_to_the_slab_Å": {"Mo1–Si(s)": [2.47, 2.49, 2.5, 2.52, 2.52], "Mo1–Mo(s)": [3.19, 3.27], "N6–Si(s)": [1.93, 2.13], "N15–Si(s)": [1.86]}, "own_bonds_Å": {"C2–N6": 1.47, "N6–C7": 1.48, "Mo1–N15": 2.27, "C11–N15": 1.47, "N15–C16": 1.47}, "bader_charge_e": -1.25, "bader_charges_e": {"Mo1": 0.2, "C2": 0.29, "N6": -1.39, "C7": 0.28, "C11": 0.3, "N15": -1.35, "C16": 0.3}, "work_function_eV": {"clean": 4.58, "with_it": 3.45}, "d_band_centre_of_the_bonded_atoms_when_clean_eV": -0.28, "largest_move_of_a_slab_atom_Å": 0.31, "wavenumbers_cm-1": "90 97 102 121 124 156 184 192 199 215 218 232 245 250 281 284 287 373 399 478 490 861 908 1004 1026 1061 1076 1098 1120 1126 1134 1189 1211 1370 1383 1395 1407 1408 1416 1420 1429 1435 1439 1442 1449 2879 2889 2902 2906 2936 2944 2961 2974 2997 3003 3013 3029", "structure_Å": "Mo1 0.00 0.00 0.75; C2 2.87 -3.30 2.07; H3 3.62 -2.90 1.37; H4 3.26 -4.22 2.52; H5 2.68 -2.56 2.87; N6 1.62 -3.60 1.35; C7 0.62 -4.07 2.34; H8 1.02 -4.93 2.89; H9 0.39 -3.26 3.05; H10 -0.31 -4.37 1.82; C11 -2.50 -0.38 2.72; H12 -1.86 -0.67 3.58; H13 -2.70 -1.27 2.11; H14 -3.46 0.00 3.11; N15 -1.83 0.66 1.92; C16 -1.66 1.89 2.71; H17 -1.01 1.69 3.58; H18 -2.64 2.25 3.08; H19 -1.20 2.67 2.09; Si(s) 0.07 0.01 -1.75; Mo(s) -0.74 2.46 -1.15; Mo(s) 2.54 -0.78 -1.16; Si(s) 1.66 1.48 -0.31; Si(s) -1.52 -1.58 -0.48; Si(s) -2.26 0.84 0.12; Si(s) 0.91 -2.27 0.14; Si(s) 1.59 -4.87 -0.36"}}, "run_times": ["a search for a fragment's poses with the learned potential PET-MAD (103 atoms): 1,086 s on 16 vCPUs (AMD EPYC).", "a search for a step's saddles with the learned potential PET-MAD (103 atoms): 1,535 s on 16 vCPUs (AMD EPYC).", "rev-vdW-DF2 search for a saddle and its ends in our DFT code, with the learned potential PET-MAD choosing the steps (103 atoms): 1,135 s on 16 vCPUs (AMD EPYC).", "rev-vdW-DF2 relaxation of a slab in our DFT code (84 atoms): 23 s on 16 vCPUs (AMD EPYC).", "rev-vdW-DF2 single point on a slab in our DFT code, with a search for lower electronic states, 3 runs (84 to 103 atoms): 16 to 334 s each on 16 vCPUs (AMD EPYC).", "r²SCAN+rVV10 single point on a slab in our DFT code, with a search for lower electronic states, 2 runs (84 to 103 atoms): 92 to 177 s each on 16 vCPUs (AMD EPYC).", "optB88-vdW single point on a slab in our DFT code, with a search for lower electronic states, 2 runs (84 to 103 atoms): 29 to 69 s each on 16 vCPUs (AMD EPYC).", "RPBE single point on a slab in our DFT code, with a search for lower electronic states, 2 runs (84 to 103 atoms): 41 to 43 s each on 16 vCPUs (AMD EPYC).", "searches for saddles and their ends with a learned potential, and not DFT (103 atoms): 65 s on one shared H100.", "rev-vdW-DF2 force constants of an adsorbate by finite differences in our DFT code, 4 runs (103 atoms): 445 to 736 s each on 16 vCPUs (AMD EPYC)."]}